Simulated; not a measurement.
{"formula": "CaBi2Ta2O9", "space_group": "Cmc2_1", "property": "point defect", "of": {"defect": "interstitial H"}, "method": {"name": "HSE06 supercell at one k-point, with the atoms held where r²SCAN left them after a search in PBEsol, and corrected for its size", "program": "VASP 6.6.1, with our DFT code for the band gap and the permittivities, and pydefect 0.10.1 for the correction", "known_error": "Hydrogen's levels were 0.09 eV from measured ones on average in eight semiconductors, though in wide gaps it came out deep where a shallow state is also seen."}, "notes": ["Charges from +1 to −1 were calculated, in a supercell of 112 atoms whose images lie 11.0 Å apart. There, at one mean-value k-point, away from Γ, VASP relaxed eleven defect structures with PBEsol, and then, with r²SCAN, the best at each charge that the defect held. A relaxation stops, often at its first step in the second functional, once it is predicted to gain under 4 meV more in the first or 8 meV in the second, and that gain is counted. One that runs out of steps may have up to 50 meV left. The size correction (after Kumagai and Oba) uses a static permittivity of 55 to 68 by axis.", "Only its likeliest places were calculated, so a lower one may have been missed. Only the nearest neighbours are listed, so longer bonds may be left out.", "In such a compound of Bi and Ta, HSE06's gap may be too wide as well as too narrow, and the levels' depths err with it.", "The remaining notes are on the crystal's structure and ground state.", "With spin–orbit coupling a gap in r²SCAN is usually too narrow, so it needn't be nearer the real one than the gap without."], "caution": "The crystal's structure or ground state is in some doubt; see the notes after the results.", "values": {"host_band_gap_eV": 4.25, "stable_charges": [1, -1], "transition_levels": [{"charges": "+1/-1", "above_valence_band_eV": 3.71, "below_conduction_band_eV": 0.54}]}, "structure": {"cell": {"a": 25.101, "b": 5.435, "c": 5.491}, "sites": [["Ca", "4a", 0, 0.2447, 0], ["Bi", "8b", 0.1989, 0.2213, 0.0418], ["Ta", "8b", 0.0815, 0.2525, 0.4659], ["O", "4a", 0, 0.3274, 0.4297], ["O", "8b", 0.0615, 0.0371, 0.7342], ["O", "8b", 0.0858, 0.4483, 0.1515], ["O", "8b", 0.1543, 0.1722, 0.4522], ["O", "8b", 0.251, 0.484, 0.2635]], "relaxed_in": "r²SCAN", "starting_structure": "a measured one from the Crystallography Open Database"}, "ground_state": {"method": "r²SCAN", "program": "our DFT code", "energy_above_hull_meV_per_atom": 0, "magnetic_order": "none"}, "notes_on_the_results": {"notes": ["VASP then ran HSE06 on four of the defect's structures and on the perfect cell, with the atoms held. Those are the states that were stable in r²SCAN or might become so, and the hybrid hasn't tested any other charge. The valence-band top is the perfect cell's highest level, moved by r²SCAN's step from its k-point to the true top, and the gap of 4.3 eV is HSE06's by our DFT code. These values leave out spin–orbit coupling, which narrows the ground state's gap by 0.15 eV.", "As the Fermi level rises through the gap, the defect's charge goes from +1 to −1. (+1/−1) lies 3.71 eV above the valence-band top and 0.54 eV below the conduction-band bottom. It takes more than one electron at once (negative U), and there the charge 0 lies 0.54 eV higher by a hydrogen-like estimate.", "Counting from the valence-band top, the study from r²SCAN's energies, in the same gap, has (+1/−1) at 3.61 eV.", "At a charge of +1, it has 1 O at 0.97 Å. At a charge of −1, it has 1 Ta at 1.83 Å and 2 O at 2.19 to 2.22 Å.", "The remaining notes are on the crystal's structure and ground state.", "Learned potentials relaxed some other structures of this formula and put them higher, and DFT didn't calculate them, so one may still be lower.", "Without spin–orbit coupling, a wide gap in r²SCAN of an oxide of Bi is typically within about 10% of the measured edge of absorption."]}, "run_times": {"this_property": ["Our DFT code, r²SCAN single point (28 atoms, 36 k-points): 22 s on 4 vCPUs (AMD EPYC).", "Our DFT code, HSE06 single point with band energies (28 atoms, 20 k-points, bands at 2 k-points): 2.3 min on 16 vCPUs (AMD EPYC).", "Our DFT code, r²SCAN single point with band energies (28 atoms, 72 k-points, bands at 4 k-points): 21 s on 16 vCPUs (AMD EPYC).", "Our DFT code, r²SCAN DFPT Γ-point phonons, permittivity and Born charges with their ground state (28 atoms, 36 k-points, further k-points of its own for the field's response): 5.5 min on 4 vCPUs (Intel Xeon 6975P-C).", "Our DFT code, r²SCAN DFPT Γ-point phonons with their ground state (28 atoms, 100 k-points): 2.7 min on 16 vCPUs (AMD EPYC).", "pydefect, finite-size charge corrections, 19 runs: 2 to 3 s each on 4 vCPUs (AMD EPYC), summing to 47 s.", "Its runs, timed or not, include those on the perfect crystal, and the semilocal search for the defect's structures."]}}